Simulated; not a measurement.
{"formula": "C11H8BrN3O3", "space_group": "P2_1", "property": "band gap", "method": {"name": "HSE06, without phonons or spin–orbit coupling, but for the values that name the coupling", "program": "dft", "known_error": ""}, "notes": ["HSE06's band edges were sought on its k-mesh, at points where the ground state's bands lie at or near their edges, and where its own levels pointed to a narrower gap. So a place that symmetry doesn't fix is usually taken from those bands, and is only rough.", "Coordinates of k are in the reciprocal axes of the conventional cell."], "values": {"band_gap_eV": 3.19, "gap_type": "indirect, but nearly direct", "valence_top_at": "Γ", "conduction_bottom_at": "zone-boundary point k = (0.5, 0, 0)", "least_direct_gap_eV": 3.2, "least_direct_gap_at": "near k = (0, 0.28, 0)", "band_gap_with_spin_orbit_eV": 3.19}, "structure": {"cell": {"a": 9.348, "b": 5.039, "c": 12.644, "beta": 110.97}, "sites": [["C", "2a", 0.0422, 0.0037, 0.1791], ["C", "2a", 0.0461, 0.6774, 0.317], ["C", "2a", 0.0887, 0.2831, 0.6793], ["C", "2a", 0.0925, 0.6115, 0.8167], ["C", "2a", 0.114, 0.7883, 0.2454], ["C", "2a", 0.1594, 0.5, 0.7453], ["C", "2a", 0.2176, 0.0087, 0.0831], ["C", "2a", 0.2636, 0.6853, 0.2436], ["C", "2a", 0.2934, 0.7898, 0.1423], ["C", "2a", 0.3978, 0.7437, 0.357], ["C", "2a", 0.4152, 0.6847, 0.1162], ["H", "2a", 0.1, 0.5097, 0.3702], ["H", "2a", 0.1434, 0.7823, 0.8685], ["H", "2a", 0.1845, 0.2927, 0.9644], ["H", "2a", 0.2645, 0.5812, 0.7412], ["H", "2a", 0.2604, 0.4682, 0.242], ["H", "2a", 0.3405, 0.0917, 0.9793], ["H", "2a", 0.3681, 0.6746, 0.4278], ["H", "2a", 0.5032, 0.6552, 0.3557], ["O", "2a", 0.0999, 0.1243, 0.1043], ["O", "2a", 0.3428, 0.1582, 0.4124], ["O", "2a", 0.4922, 0.637, 0.6718], ["N", "2a", 0.2452, 0.1286, 0.9986], ["N", "2a", 0.4211, 0.0329, 0.3692], ["N", "2a", 0.4835, 0.0939, 0.9043], ["Br", "2a", 0.1752, 0.1354, 0.5782]], "relaxed_in": "r²SCAN+rVV10", "starting_structure": "a measured one from the Crystallography Open Database"}, "ground_state": {"method": "r²SCAN+rVV10", "program": "dft", "energy_above_hull_meV_per_atom": 414, "band_gap_eV": 2.25, "magnetic_order": "none"}, "notes_on_the_results": {"notes": ["Spin–orbit coupling doesn't change the gap in r²SCAN on this structure, and so is taken not to change HSE06's."]}, "run_times": {"this_property": ["HSE06 single point with band energies (52 atoms, 18 k-points, bands at 9 k-points): 28 s on 16 vCPUs (AMD EPYC).", "r²SCAN single point, 2 runs (52 atoms): 6 s (18 k-points) and 30 s (80 k-points) on 16 vCPUs (Intel Xeon).", "r²SCAN single point with band energies, 2 runs (52 atoms, 18 k-points): 10 s (bands at 29 k-points) and 34 s (bands at 56 k-points) on 16 vCPUs.", "r²SCAN+SOC single point with band energies (52 atoms, 18 k-points, with a search for the band edges over many further k-points): 3.0 min on 16 vCPUs (Intel Xeon).", "Together these used 77 vCPU-minutes.", "Of these, the runs added for a study of the band edges with spin–orbit coupling (methods run: r²SCAN, r²SCAN+SOC) used 70 vCPU-minutes.", "A calculation may also rest on runs that weren't added for it."]}}